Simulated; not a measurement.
{"formula": "ZrO2", "space_group": "Pca2_1", "property": "a dopant's or impurity's charge states, levels and formation energy", "of": {"defect": "F on O's site", "site": ["O", "4a", 0.1342, 0.4323, 0.3583]}, "series": ["Guests on O's site in ZrO2 (Pca2_1)", "F on O's site in different crystals"], "results": {"r²SCAN": {"method": {"name": "r²SCAN supercell at one k-point, searched from several starting structures in PBEsol, with more supplied afterwards, corrected for its size, and set against HSE06's band edges, with the energies of the states that are stable or nearly so from a larger supercell of 192 atoms", "program": "VASP 6.6.1 for the supercells and the alignment of the band edges, and our DFT code for the host's permittivities, gap in HSE06 and competing phases, with our own scripts for the search, the relaxations and the size correction", "known_error": "As it's run here, 16 levels of single donors were 0.12 eV from measured ones on average, or 39% of their mean depth. It gave no value for 4 more, which may be the harder ones. The tests of the method as it's run here weren't blind: the calculation, and our rules for which values count, were refined after results on those cases had been seen, though nothing was fitted to them. With earlier builds and no larger supercell, a blind test missed our pass mark on 20 donors, whose depths were 0.15 eV from measured ones on average (75% of the mean depth). Formation energies were checked only for 8 interstitial 3d metals in Si, and were 0.43 eV (16%) from measured ones on average, and mostly too low.", "formation_energies": "They are VASP's, all lowered by 0.07 eV, which is our DFT code's difference from it on single points at a charge of +1, each with its own elements. That is because VASP's PAW files here are lighter."}, "values": {"host_band_gap_in_HSE06_eV": 5.5, "stable_charges": [1, 0, -1], "transition_levels": [{"charges": "+1/0", "rests_on": "the carrier's orbital in the distorted cell without it, which avoids self-interaction", "above_valence_band_eV": 4.92, "below_conduction_band_eV": 0.58, "kind": "electron localised at the defect"}, {"charges": "0/-1", "above_valence_band_eV": null, "below_conduction_band_eV": null}], "formation_energy_with_fermi_level_at_valence_band_top_eV": {"+1": -4.25, "0": 0.66, "-1": 5.86}, "formation_energy_with_fermi_level_in_mid_gap_eV": -1.5, "growth_for_these_energies": {"favours_the_defect": "most", "chemical_potentials_from_elements_at_0_K_eV": {"F": -4.95, "O": -5.37}, "in_equilibrium_with": ["solid ZrO (structure by analogy)", "solid ZrF₄ from the Materials Project"]}, "unpaired_electrons": {"+1": 0, "0": 1, "-1": 0}, "capture_of_a_carrier": {"charge_before": 0, "captures": "hole", "zero_phonon_line_eV": 4.92, "relaxation_energy_eV": 0.79, "mean_phonon_energy_meV": 66, "huang_rhys_factor": 11.8, "classical_barrier_to_nonradiative_capture_eV": 5.42, "emission_peak_if_radiative_eV": 4.13, "emission_width_at_300_K_eV": 0.58}}, "bader_charges": {"method": "Bader's partition of r²SCAN's density in our DFT code, on VASP's structures and spins, in units of e. They are usually much smaller than formal charges.", "by_the_cell's_charge": {"+1": {"guest": -0.82, "atom_that_it_replaces": -1.34, "nearest_neighbours": [{"element": "Zr", "count": 3, "mean_charge": 2.7, "in_the_perfect_crystal": 2.69}, {"element": "O", "count": 1, "mean_charge": -1.35, "in_the_perfect_crystal": -1.35}]}, "−1": {"guest": -0.82, "atom_that_it_replaces": -1.34, "nearest_neighbours": [{"element": "Zr", "count": 3, "mean_charge": 2.63, "in_the_perfect_crystal": 2.69}, {"element": "O", "count": 3, "mean_charge": -1.35, "in_the_perfect_crystal": -1.34}]}}}, "second_code": {"method": "Our DFT code repeated the stable states in r²SCAN as single points on VASP's structures and spins, with its own PAW files and its own energies of the elements. It then searched each for a lower electronic state, with the spin free and the atoms held. The structures, the band edges, any change in a larger supercell and any hydrogen-like estimate are taken from the first calculation, so those aren't checked. For a localised carrier only the closed shell at its structure was repeated, since its energy is taken from that.", "levels_above_valence_band": {"(+1/0)": {"VASP_eV": 4.92, "dft_eV": 4.92, "difference_as_percent_of_the_gap": 0.1}}, "formation_energy_from_the_elements_in_mid_gap": {"VASP_eV": -1.02, "dft_eV": -1.09, "difference_as_percent": -7.2}, "search_by_charge": {"+1": "It found no state more than 0.05 eV lower.", "−1": "It found no state more than 0.05 eV lower."}}}, "HSE06": {"method": {"name": "HSE06 supercell at one k-point, with the atoms relaxed from where r²SCAN left them after a search in PBEsol, and from the structures that were supplied afterwards, and corrected for its size, with r²SCAN's changes of energy in a larger supercell of 192 atoms", "program": "Our DFT code, after the semilocal runs in VASP 6.6.1, with our own scripts for the search, the relaxations and the size correction", "known_error": "As it's run here, 19 levels of single donors were 0.10 eV from measured ones on average, or 32% of their mean depth. It gave no value for 1 more, which may be the harder ones. The tests of the method as it's run here weren't blind: the calculation, and our rules for which values count, were refined after results on those cases had been seen, though nothing was fitted to them. With an earlier build of VASP, no larger supercell and the atoms held, a blind test missed our pass mark on 20 donors, whose depths were 0.13 eV from measured ones on average (59% of the mean depth)."}, "values": {"host_band_gap_eV": 5.53, "stable_charges": [1, 0, -1], "transition_levels": [{"charges": "+1/0", "above_valence_band_eV": 5.14, "below_conduction_band_eV": 0.39}, {"charges": "0/-1", "above_valence_band_eV": 5.16, "below_conduction_band_eV": 0.37}], "capture_of_a_carrier": {"charge_before": 0, "captures": "hole", "zero_phonon_line_eV": 5.14, "relaxation_energy_eV": 0.99, "mean_phonon_energy_meV": 65, "huang_rhys_factor": 15.2, "classical_barrier_to_nonradiative_capture_eV": 4.37, "emission_peak_if_radiative_eV": 4.15, "emission_width_at_300_K_eV": 0.65}}}, "DD-RSH-CAM": {"method": {"name": "DD-RSH-CAM supercell at one k-point, with the atoms relaxed from where r²SCAN left them after a search in PBEsol, and from the structures that were supplied afterwards, and corrected for its size, with r²SCAN's changes of energy in a larger supercell of 192 atoms", "program": "Our DFT code, after the semilocal runs in VASP 6.6.1, with our own scripts for the search, the relaxations and the size correction", "known_error": "As it's run here, 20 levels of single donors were 0.15 eV from measured ones on average, or 50% of their mean depth, and mostly too deep. The tests of the method as it's run here weren't blind: the calculation, and our rules for which values count, were refined after results on those cases had been seen, though nothing was fitted to them. With an earlier build of VASP, no larger supercell and the atoms held, a blind test missed our pass mark on 17 donors, whose depths were 0.19 eV from measured ones on average (79% of the mean depth)."}, "values": {"host_band_gap_eV": 6.48, "stable_charges": [1, 0, -1], "transition_levels": [{"charges": "+1/0", "above_valence_band_eV": 5.8, "below_conduction_band_eV": 0.68}, {"charges": "0/-1", "above_valence_band_eV": 5.8, "below_conduction_band_eV": 0.68}], "capture_of_a_carrier": {"charge_before": 0, "captures": "hole", "zero_phonon_line_eV": 5.8, "relaxation_energy_eV": 1.08, "mean_phonon_energy_meV": 66, "huang_rhys_factor": 16.2, "classical_barrier_to_nonradiative_capture_eV": 5.19, "emission_peak_if_radiative_eV": 4.72, "emission_width_at_300_K_eV": 0.68}}}}, "formation_energy_from_the_elements_in_mid_gap": {"about": "The guest comes from its element at 0 K, and any atom that it replaces returns to its own, so no compound limits their chemical potentials. The Fermi level is in the middle of HSE06's gap, and each method has its own lowest charge there. The elements have r²SCAN's structures and magnetic orders in each method, but for weak moments and moves worth under 0.05 eV, and any change that r²SCAN found in a larger supercell is added in each. Unless it's noted otherwise, the r²SCAN and rev-vdW-DF2 values are VASP's, shifted by our DFT code's difference from it on single points in r²SCAN. The HSE06 value comes from the same code and supercells as its levels, with no dispersion forces. The rev-vdW-DF2 value comes from single points in VASP on r²SCAN's structures and spins, at each charge within 0.5 eV of the lowest in r²SCAN. HSE06's and rev-vdW-DF2's formation energies haven't been checked against measurements.", "r²SCAN": {"program": "VASP, shifted towards our DFT code", "charge": 1, "energy_eV": -1.09}, "HSE06": {"program": "our DFT code", "charge": 1, "energy_eV": -1.14, "by_charge_with_fermi_level_at_valence_band_top_eV": {"+1": -3.9, "0": 1.24, "−1": 6.39}}, "rev-vdW-DF2": {"program": "VASP, shifted towards our DFT code", "charge": 1, "energy_eV": -0.81}, "agreement": {"on_the_sign": "they agree", "spread_eV": 0.33, "spread_as_percent_of_the_mean_size": 33}}, "explaining_quantities": {"about": "These are for the first supercell, and the charges that came out stable, except those whose energy is only an estimate. Each functional relaxes from the last one's structure, and stops once it's predicted to gain under 8 meV more (16 in r²SCAN, after its first step), so distances may be a few hundredths of an Å off its own minimum, or still the last one's. One k-point can split bonds that should be equal, by as much as 6% for a soft centre in a narrow gap, and so a splitting of that size doesn't show a real distortion. A guest's move off its site may be false too. Orbitals are Kohn–Sham ones at the supercell's one k-point, which misses the band edges, and count from that functional's own valence-band top with no correction for the cell's charge, so they aren't transition levels. The nearest atoms needn't all be bonded.", "host_band_edges_on_r²SCAN's_structure_with_the_mean_potentials_aligned": {"r²SCAN": {"valence_band_top_eV": 0.0, "conduction_band_bottom_eV": 4.39}, "HSE06": {"valence_band_top_eV": -0.73, "conduction_band_bottom_eV": 4.77}}, "host_static_permittivity_in_r²SCAN_principal_values": [21.9, 27.6, 28.1], "r²SCAN": {"moments_and_shares": "within VASP's atomic spheres", "nearest_atoms_of_the_replaced_atom_Å": {"Zr": [2.04, 2.16, 2.16], "O": [2.54]}, "by_charge": {"+1": {"no_atom_moved_in_this_functional": true, "nearest_atoms_Å": {"Zr": [2.16, 2.29, 2.31], "O": [2.5, 2.66]}, "guest_off_its_site_Å": 0.05, "largest_move_of_a_host_atom_Å": 0.16, "the_cell's_moment_μB": 0, "highest_filled_orbital": {"eV": -0.12, "percent_on_the_guest": 0}, "lowest_empty_orbital": {"eV": 4.4, "percent_on_the_guest": 0}}, "0": {"nearest_atoms_Å": {"Zr": [2.2, 2.27, 2.29], "O": [2.49, 2.65, 2.7]}, "guest_off_its_site_Å": 0.03, "largest_move_of_a_host_atom_Å": 0.2, "percent_of_the_trapped_carrier_on_the_guest": 0}, "-1": {"nearest_atoms_Å": {"Zr": [2.31, 2.32], "O": [2.53, 2.68, 2.68]}, "guest_off_its_site_Å": 0.06, "largest_move_of_a_host_atom_Å": 0.62, "the_cell's_moment_μB": 0, "highest_filled_orbital": {"eV": 3.56, "percent_on_the_guest": 0}, "lowest_empty_orbital": {"eV": 4.43, "percent_on_the_guest": 0}}}}, "HSE06": {"moments_and_shares": "Hirshfeld's and Voronoi's, in our DFT code", "nearest_atoms_of_the_replaced_atom_Å": {"Zr": [2.04, 2.15, 2.16], "O": [2.54]}, "by_charge": {"+1": {"nearest_atoms_Å": {"Zr": [2.16, 2.29, 2.32], "O": [2.5, 2.65]}, "guest_off_its_site_Å": 0.05, "largest_move_of_a_host_atom_Å": 0.16, "the_cell's_moment_μB": 0, "highest_filled_orbital": {"eV": -0.13, "percent_on_the_guest": 0}, "lowest_empty_orbital": {"eV": 5.55, "percent_on_the_guest": 0}}, "0": {"nearest_atoms_Å": {"Zr": [2.27, 2.31], "O": [2.5, 2.64, 2.71]}, "guest_off_its_site_Å": 0.04, "largest_move_of_a_host_atom_Å": 0.23, "the_cell's_moment_μB": 1, "moment_on_the_guest_μB": 0.01, "highest_filled_orbital": {"eV": 4.36, "percent_on_the_guest": 1}, "lowest_empty_orbital": {"eV": 5.54, "percent_on_the_guest": 0}}, "-1": {"nearest_atoms_Å": {"Zr": [2.31, 2.34], "O": [2.53, 2.67, 2.68]}, "guest_off_its_site_Å": 0.07, "largest_move_of_a_host_atom_Å": 0.62, "the_cell's_moment_μB": 0, "highest_filled_orbital": {"eV": 4.03, "percent_on_the_guest": 0}, "lowest_empty_orbital": {"eV": 5.57, "percent_on_the_guest": 0}}}}, "DD-RSH-CAM": {"moments_and_shares": "Hirshfeld's and Voronoi's, in our DFT code", "nearest_atoms_of_the_replaced_atom_Å": {"Zr": [2.04, 2.13, 2.17], "O": [2.54]}, "by_charge": {"+1": {"nearest_atoms_Å": {"Zr": [2.15, 2.27, 2.33], "O": [2.5, 2.64]}, "guest_off_its_site_Å": 0.05, "largest_move_of_a_host_atom_Å": 0.16, "the_cell's_moment_μB": 0, "highest_filled_orbital": {"eV": -0.11, "percent_on_the_guest": 0}, "lowest_empty_orbital": {"eV": 6.5, "percent_on_the_guest": 0}}, "0": {"nearest_atoms_Å": {"Zr": [2.2, 2.25, 2.31], "O": [2.5, 2.63, 2.7]}, "guest_off_its_site_Å": 0.04, "largest_move_of_a_host_atom_Å": 0.23, "the_cell's_moment_μB": 1, "moment_on_the_guest_μB": 0.01, "highest_filled_orbital": {"eV": 4.69, "percent_on_the_guest": 2}, "lowest_empty_orbital": {"eV": 6.49, "percent_on_the_guest": 0}}, "-1": {"nearest_atoms_Å": {"Zr": [2.29, 2.35], "O": [2.54, 2.65, 2.67]}, "guest_off_its_site_Å": 0.07, "largest_move_of_a_host_atom_Å": 0.59, "the_cell's_moment_μB": 0, "highest_filled_orbital": {"eV": 4.41, "percent_on_the_guest": 0}, "lowest_empty_orbital": {"eV": 6.53, "percent_on_the_guest": 0}}}}}, "structure": {"host": {"relaxed_in": "r²SCAN", "relaxed_by": "our DFT code", "cell": {"a": 5.286, "b": 5.072, "c": 5.097}, "sites": [["Zr", "4a", 0.0306, 0.2335, 0], ["O", "4a", 0.1342, 0.4323, 0.3583], ["O", "4a", 0.2294, 0.9637, 0.7512]], "starting_structure": "a calculated one from the Materials Project"}, "defect_in_r²SCAN": {"supercell_vectors_Å": [[10.572, 0.0, 0.0], [5.286, -10.144, 0.0], [5.286, 0.0, -10.195]], "the_16_nearest_atoms_from_the_guest_by_charge_Å": {"+1": [["Zr", -0.91, 1.81, 0.75], ["Zr", -0.55, -1.1, -1.94], ["Zr", 1.9, -1.08, 0.75], ["O", 0.76, -2.31, -0.57], ["O", -2.57, 0.68, -0.01], ["O", 2.64, 0.64, -0.02], ["O", 0.71, 2.63, -0.55], ["O", 1.24, -0.02, 2.49], ["O", -1.87, -2.01, -0.57], ["O", 1.23, -0.04, -2.54], ["O", -1.39, 0.67, 2.51], ["O", -1.39, 0.65, -2.55], ["O", 0.55, -2.39, 1.98], ["Zr", 2.12, 1.66, -1.85], ["O", 0.53, 2.69, 2.0], ["Zr", -0.52, -1.03, 3.25]], "0": [["Zr", -0.98, 1.79, 0.81], ["Zr", -0.57, -1.08, -1.91], ["Zr", 1.88, -1.06, 0.75], ["O", 0.75, -2.31, -0.56], ["O", -2.58, 0.59, -0.11], ["O", 2.62, 0.66, 0.0], ["O", 1.23, -0.01, 2.5], ["O", 1.22, -0.04, -2.52], ["O", -1.87, -2.04, -0.56], ["O", 0.72, 2.67, -0.57], ["O", -1.41, 0.69, 2.55], ["O", -1.39, 0.65, -2.58], ["O", 0.55, -2.39, 1.98], ["Zr", 2.1, 1.68, -1.83], ["O", 0.57, 2.69, 2.02], ["Zr", -0.52, -1.03, 3.27]], "-1": [["Zr", -0.9, 1.88, 0.74], ["Zr", -0.59, -1.13, -1.93], ["Zr", 1.9, -1.11, 0.75], ["O", 0.76, -2.34, -0.57], ["O", -2.58, 0.7, -0.03], ["O", 2.61, 0.61, -0.04], ["O", 0.65, 2.64, -0.6], ["O", -1.86, -2.03, -0.54], ["O", 1.2, -0.07, -2.54], ["O", 1.27, -0.12, 2.53], ["O", -1.4, 0.64, 2.51], ["O", -1.41, 0.62, -2.56], ["O", 0.55, -2.43, 1.97], ["O", 0.63, 2.45, 2.06], ["Zr", 2.11, 1.64, -1.88], ["Zr", -0.52, -1.04, 3.24]]}}}, "notes": {"on all the methods": ["Charges from +1 to −1 were calculated, in a supercell of 96 atoms whose images lie 10.6 Å apart. There, at one mean-value k-point, away from Γ, VASP relaxed 34 defect structures with PBEsol, and then, with r²SCAN, the best at each charge that the defect held. A relaxation stops, often at its first step in the second functional, once it is predicted to gain under 4 meV more in the first or 8 meV in the second (16 after its first step), and that gain is counted. One that runs out of steps may have up to 50 meV left. The size correction (after Kumagai and Oba) uses a static permittivity of 22 to 28 by axis. Of the structures in PBEsol, 4 began from random distortions on the reported site, at a charge of +1. Where PBEsol left other forms near the best there, the lowest few were relaxed in r²SCAN too. That stage found no clearly lower state that is counted. After all that, one more structure on the reported site was supplied, since other runs of ours suggested a lower state or a further stable charge. At −1 there was one from an earlier search of ours for the same defect, in PBEsol and r²SCAN. That one was relaxed in r²SCAN in the first supercell and, if it was sound there, in the larger one, which decides. At −1 it gave the only state that the defect holds by itself in r²SCAN. No such find was supplied at other charges, whose changes in the larger supercell stay as they were. Any other site is compared with this one as it was before those finds. Each of two sites of O had its own search through the charges. The numbers here are for the site O1, on which the defect costs least in r²SCAN, to within 0.05 eV, at a charge of 0.", "The levels on the other site are only for information, and are from r²SCAN's energies in the first supercell, counted from HSE06's valence-band top. On O2 it costs 0.42 eV more in mid-gap, and has (+1/−1) at 4.95 eV.", "Only the nearest neighbours are listed, so longer bonds may be left out.", "An element's sites are numbered in the order in which the structure lists them.", "Every value leaves out spin–orbit coupling, which in r²SCAN hardly changes the host's gap.", "The host was relaxed with its symmetry kept. On a coarser k-mesh that both codes took, VASP's gap with the supercell's PAW files differs from our DFT code's in HSE06 by +0.004 eV (+0.1%), and in DD-RSH-CAM by +0.013 eV (+0.2%).", "DD-RSH-CAM's share of exact exchange comes from the electronic permittivity in r²SCAN, and wasn't made self-consistent. Fitted to the screening in the random-phase approximation on r²SCAN's bands, its inverse range is 1.49 Å⁻¹.", "The search can still miss a lower structure. In 91 settled defects of a random sample, twelve further random starting structures at each charge that they held lowered the least energy at some Fermi level by over 0.1 eV in 11, in r²SCAN's first supercell. The median of those falls was 0.4 eV (17% of the gap), and the largest 1.9 eV. Counting unstable charges too, 27 of 424 states fell by over 0.1 eV. This record's values include no such further random structures.", "To scale any error here, 0.1 eV is 1.8% of this crystal's gap in HSE06. The tests and other runs of ours that the methods' notes cite mostly used earlier builds of the programs."], "on r²SCAN": ["Aligned by the mean electrostatic potential, HSE06's valence-band top lies 0.73 eV below r²SCAN's, and its conduction-band bottom 0.38 eV above r²SCAN's, whose gap is 4.39 eV with the supercell's settings. Unless it is said below, a deep level stays put while those edges move, so its depth changes by that edge's shift.", "With r²SCAN, VASP also relaxed the states that are stable or nearly so in a larger supercell, of 192 atoms whose images lie 14.4 Å apart, and corrected them likewise. That changed their energies by 0.00 eV at +1, −0.01 eV at 0 with the electron trapped and +0.04 eV at −1. The results include those changes, while the structures and the relaxation that follows a capture are the first cell's. Any other charge takes the change of the nearest one that was repeated without a trapped carrier. Counting from the valence-band top, the first cell alone gave (+1/0) at 4.93 eV; (0/−1) unsettled at 5.15 eV.", "At the level (+1/0) the electron is localised on a single Zr (one with 1 F and 6 O neighbours). Its energy is taken from the orbital that it fills, in the distorted cell with that orbital empty, since r²SCAN would spread it out, and moves with the conduction-band bottom from r²SCAN to HSE06. The level (0/−1) isn't settled, since if the localised electron comes out too deep, it comes out too near the conduction band. The crossing (+1/−1) doesn't depend on that, and lies 5.06 eV above the valence-band top.", "At a charge of +1, it has 3 Zr at 2.16 to 2.31 Å and 1 O at 2.50 Å, where O had 3 Zr at 2.04 to 2.16 Å and 1 O at 2.54 Å. At a charge of 0 the defect has the localised electron. 52% of its orbital is on one Zr, with 14% on another Zr nearby. The first Zr's 6 bonds to O, of 2.10 to 2.23 Å, change by between −0.04 and +0.12 Å, and its bond to F, of 2.16 Å, lengthens by 0.04 Å.", "At a charge of 0 the defect can capture a hole from the valence-band top, which frees 4.92 eV. The atoms then move, by 1.7 amu^½ Å in mass-weighted distance, and give 0.79 eV to phonons, so the emission peaks at 4.13 eV. Of that relaxation, 0.26 eV is the correction for the cell's size, mostly for the ions' polarisation beyond it. The motion and its forces are only those within the cell. By the forces that set off that motion, the phonons' mean energy is 66 meV, and so the Huang–Rhys factor is 12. That makes the band 0.54 eV wide at half its height in the cold, and 0.58 eV at 300 K. The two states' parabolas cross 5.4 eV up, which is the classical barrier to capture without light. Any error in HSE06's gap passes into these energies. Stiff modes rule the phonons' mean energy, so the Huang–Rhys factor is a lower bound. The hole is taken from its band's edge, though by this method it first traps itself in this crystal, by 0.52 eV, which would lower the zero-phonon line by as much. In our tests of an earlier version of this method in GaN, emission peaks were 0.15 to 0.9 eV too low, or 4 to 26% of its gap.", "By this method an electron also traps itself in the perfect crystal, by perhaps 0.28 eV, so no more than the rest of its depth binds it to the defect.", "These numbers aren't settled, and are only for information. Counted from the valence-band top, the runs put the level (0/−1) at 5.19 eV.", "F₂ and O₂ are taken as no richer than at 1000 K and 1 bar, and all else is at 0 K. With the Fermi level less than 4.25 eV above the valence-band top its energy is below zero, so it would form until it had pushed the Fermi level back.", "The charge 0 is stable by only 0.14 eV, which is within this method's error, so it may not be stable at all. HSE06 often makes so wide a gap too narrow, by a few tenths of an eV or, in the widest, by over 2 eV, so levels may lie further from one edge or both than is given, and one just inside the true gap may be missed. The edges' error also passes into the formation energies of charged states, and of those with a shallow or localised carrier.", "The chemical potentials rest on energies at 0 K in r²SCAN, by our DFT code, of the elements, the host and any competing phases, each relaxed within its symmetry and searched for lower magnetic states in small cells. Those phases were picked from lists of known and predicted crystals by earlier calculations and learned potentials' estimates, so one may have been missed. Unmeasured cells that seem to be only the host with a little of the guest weren't counted.", "Between the charges +1 and −1 this F's Bader charge changes by only 0.01 e, so the carriers that make that difference probably lie mostly on the host's atoms."], "on HSE06": ["Our DFT code then relaxed the perfect cell and three of the defect's structures in HSE06, on the same lattice. The perfect cell's atoms moved by up to 0.02 Å, which gained 0.05 eV, and the defect's structures were given the same moves beforehand. The valence-band top and the gap of 5.53 eV are HSE06's by our DFT code for the crystal's own cell, whose atoms were relaxed likewise, but on a k-mesh and with its symmetry kept. That widened the gap by 0.03 eV.", "At each structure's end our DFT code searched for a lower electronic state, with the net spin free. The atoms were held in that search, so it can miss a state that is lower only once they have moved. For the states that count it found none more than 0.03 eV lower.", "Last, this hybrid relaxed the defect straight from each supplied structure. At −1 that gave the state that counts, whose gain on relaxing is from there.", "With r²SCAN, VASP also relaxed the states that are stable or nearly so in a larger supercell, of 192 atoms whose images lie 14.4 Å apart, and corrected them likewise. That changed their energies by 0.00 eV at +1, −0.01 eV at 0 and +0.04 eV at −1. HSE06 wasn't run in that cell, and its energies at those charges are given the same changes. Any other charge takes the change of the nearest one that was repeated without a trapped carrier. Where its own electron is spread and not trapped, that state takes the change of the one without it.", "As the Fermi level rises through the gap, the defect's charge goes from +1 to 0, then −1. (+1/0) lies 5.14 eV above the valence-band top and 0.39 eV below the conduction-band bottom. (0/−1) lies 5.16 eV above the valence-band top and 0.37 eV below the conduction-band bottom.", "Counting from the valence-band top, the study from r²SCAN's energies, in HSE06's gap of 5.50 eV on r²SCAN's structure, has (+1/0) at 4.92 eV; (0/−1) unsettled at 5.19 eV. That study's energy at a charge of 0 isn't plain r²SCAN's, whose self-interaction tends to spread a carrier. The trapped electron's energy is taken from its orbital, as calculated in the same structure without that carrier.", "At a charge of +1, it has 3 Zr at 2.16 to 2.32 Å and 1 O at 2.50 Å, where O had 3 Zr at 2.04 to 2.16 Å and 1 O at 2.54 Å.", "The defect's own relaxation in HSE06 gained 0.01 eV at +1, 0.03 eV at 0 and 0.03 eV at −1. With self-interaction taken out, the study in r²SCAN traps an electron 0.58 eV from the conduction-band bottom, at a charge of 0. Methods can differ by half an eV or more on such a carrier, even on one structure.", "At a charge of 0 the defect can capture a hole from the valence-band top, which frees 5.14 eV. The atoms then move, by 2.0 amu^½ Å in mass-weighted distance, and give 0.99 eV to phonons, so the emission peaks at 4.15 eV. Of that relaxation, 0.27 eV is the correction for the cell's size, mostly for the ions' polarisation beyond it. The motion and its forces are only those within the cell. By the forces that set off that motion, the phonons' mean energy is 65 meV, and so the Huang–Rhys factor is 15. That makes the band 0.59 eV wide at half its height in the cold, and 0.65 eV at 300 K. The two states' parabolas cross 4.4 eV up, which is the classical barrier to capture without light. Any error in HSE06's gap passes into these energies. Stiff modes rule the phonons' mean energy, so the Huang–Rhys factor is a lower bound. This hybrid's light, as it's calculated here, wasn't checked against measurement.", "The charge 0 is stable by only 0.01 eV, which is within this method's error, so it may not be stable at all. In the study in r²SCAN, the last electron at a charge of −1 is bound hardly more deeply, if at all, than one that traps itself in the perfect crystal, which gains perhaps 0.28 eV with its self-interaction avoided. So it may belong or pass to the host, and that charge may not be stable. HSE06 often makes so wide a gap too narrow, by a few tenths of an eV or, in the widest, by over 2 eV, so levels may lie further from one edge or both than is given, and one just inside the true gap may be missed."], "on DD-RSH-CAM": ["Our DFT code then relaxed the perfect cell and three of the defect's structures in DD-RSH-CAM, on the same lattice. The perfect cell's atoms moved by up to 0.06 Å, which gained 0.20 eV, and the defect's structures were given the same moves beforehand. The valence-band top and the gap of 6.48 eV are DD-RSH-CAM's by our DFT code for the crystal's own cell, whose atoms were relaxed likewise, but on a k-mesh and with its symmetry kept. That widened the gap by 0.08 eV. DD-RSH-CAM's share of exact exchange falls from 100% at short range to 20% at long range, which is the inverse of the crystal's electronic permittivity, and is half way between at 0.3 Å. Where a band edge is made of d levels whose shell isn't full, DD-RSH-CAM's gap can be far too wide: by 1 to 3 eV in the monoxides from MnO to NiO (Liu et al., 2020, J. Phys.: Condens. Matter 32, 015502). In our tests it is 0.7 eV too wide in TiO₂, whose shell is empty, and in LiCoO₂, whose cobalt has no moment, it is 6.5 eV where HSE06 gives 4.2.", "At each structure's end our DFT code searched for a lower electronic state, with the net spin free. The atoms were held in that search, so it can miss a state that is lower only once they have moved. For the states that count it found none more than 0.03 eV lower.", "Last, this hybrid relaxed the defect straight from each supplied structure. At −1 that gave the state that counts, whose gain on relaxing is from there.", "With r²SCAN, VASP also relaxed the states that are stable or nearly so in a larger supercell, of 192 atoms whose images lie 14.4 Å apart, and corrected them likewise. That changed their energies by 0.00 eV at +1, −0.01 eV at 0 and +0.04 eV at −1. DD-RSH-CAM wasn't run in that cell, and its energies at those charges are given the same changes. Any other charge takes the change of the nearest one that was repeated without a trapped carrier. Where its own electron is spread and not trapped, that state takes the change of the one without it.", "As the Fermi level rises through the gap, the defect's charge goes from +1 to 0, then −1. (+1/0) lies 5.80 eV above the valence-band top and 0.68 eV below the conduction-band bottom. (0/−1) lies 5.80 eV above the valence-band top and 0.68 eV below the conduction-band bottom.", "Counting from the valence-band top, the study from r²SCAN's energies, in HSE06's gap of 5.5 eV, has (+1/0) at 4.92 eV; (0/−1) unsettled at 5.19 eV. That puts (+1/0) 0.58 eV below HSE06's conduction-band bottom. That study's energy at a charge of 0 isn't plain r²SCAN's, whose self-interaction tends to spread a carrier. The trapped electron's energy is taken from its orbital, as calculated in the same structure without that carrier.", "At a charge of +1, it has 3 Zr at 2.15 to 2.33 Å and 1 O at 2.50 Å, where O had 3 Zr at 2.03 to 2.17 Å and 1 O at 2.54 Å. At a charge of 0, with one unpaired electron and 62% of the atoms' spin on two Zr, it has 3 Zr at 2.20 to 2.31 Å and 2 O at 2.50 to 2.63 Å, where O had 3 Zr at 2.03 to 2.17 Å and 2 O at 2.54 to 2.71 Å.", "The defect's own relaxation in DD-RSH-CAM gained 0.01 eV at +1, 0.04 eV at 0 and 0.08 eV at −1. With self-interaction taken out, the study in r²SCAN traps an electron 0.58 eV from the conduction-band bottom, at a charge of 0. Methods can differ by half an eV or more on such a carrier, even on one structure.", "At a charge of 0 the defect can capture a hole from the valence-band top, which frees 5.80 eV. The atoms then move, by 2.1 amu^½ Å in mass-weighted distance, and give 1.08 eV to phonons, so the emission peaks at 4.72 eV. Of that relaxation, 0.28 eV is the correction for the cell's size, mostly for the ions' polarisation beyond it. The motion and its forces are only those within the cell. By the forces that set off that motion, the phonons' mean energy is 66 meV, and so the Huang–Rhys factor is 16. That makes the band 0.63 eV wide at half its height in the cold, and 0.68 eV at 300 K. The two states' parabolas cross 5.2 eV up, which is the classical barrier to capture without light. Any error in DD-RSH-CAM's gap passes into these energies. Stiff modes rule the phonons' mean energy, so the Huang–Rhys factor is a lower bound. This hybrid's light, as it's calculated here, wasn't checked against measurement.", "The charge 0 is stable by only 0.01 eV, which is within this method's error, so it may not be stable at all. In the study in r²SCAN, the last electron at a charge of −1 is bound hardly more deeply, if at all, than one that traps itself in the perfect crystal, which gains perhaps 0.28 eV with its self-interaction avoided. So it may belong or pass to the host, and that charge may not be stable."]}, "run_times": ["HSE06 single point, with a search for lower states, in our DFT code (96 atoms): 512 s on 8 vCPUs (AMD EPYC).", "HSE06 relaxation, with a search for lower states, in our DFT code, 2 runs (96 atoms): 405 to 922 s each on 8 vCPUs (AMD EPYC).", "HSE06 band edges of the host in our DFT code (12 atoms): 16 s on 16 vCPUs (AMD EPYC).", "HSE06 relaxation of the host's own cell in our DFT code (12 atoms): 37 s on 8 vCPUs (AMD EPYC).", "HSE06 band edges of the host in our DFT code (12 atoms): 73 s on 8 vCPUs (Intel Xeon).", "HSE06 relaxation, with a search for lower states, in our DFT code, 2 runs (96 atoms): 27 to 31 s each on one H200.", "DD-RSH-CAM single point, with a search for lower states, in our DFT code (96 atoms): 825 s on 8 vCPUs (AMD EPYC).", "DD-RSH-CAM relaxation, with a search for lower states, in our DFT code, 2 runs (96 atoms): 855 to 3,300 s each on 8 vCPUs (AMD EPYC, Intel Xeon).", "DD-RSH-CAM band edges of the host in our DFT code (12 atoms): 26 s on 16 vCPUs (AMD EPYC).", "DD-RSH-CAM relaxation of the host's own cell in our DFT code (12 atoms): 79 s on 8 vCPUs (AMD EPYC).", "DD-RSH-CAM band edges of the host in our DFT code (12 atoms): 36 s on 8 vCPUs (AMD EPYC).", "DD-RSH-CAM relaxation, with a search for lower states, in our DFT code, 2 runs (96 atoms): 26 to 48 s each on one H200.", "HSE06 single point, with a search for lower states, in our DFT code (96 atoms): 10 s on one H200.", "DD-RSH-CAM single point, with a search for lower states, in our DFT code (96 atoms): 13 s on one H200.", "HSE06 single point of a reference in our DFT code, 2 runs (2 atoms): 5 to 10 s each on 8 vCPUs (AMD EPYC).", "r²SCAN single point, with a search for lower states, in our DFT code, 4 runs (96 atoms): 132 to 143 s each on 8 vCPUs (AMD EPYC, Intel Xeon).", "r²SCAN single point of a reference in our DFT code, 2 runs (2 atoms): 5 to 12 s each on 8 vCPUs (AMD EPYC)."]}